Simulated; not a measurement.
{"formula": "BaHfTe3", "space_group": "Pnma", "property": "surface energy and band edges", "of": {"face": "(1 0 0)", "termination": "Te, with Ba at 0.91 Å beneath it as cut"}, "method": {"name": "r²SCAN+rVV10 on a slab", "program": "dft"}, "notes": ["The cut isn't flat, but goes round some atoms.", "The cut breaks 8.8 Ba–Te (3.51 to 3.65 Å) and 2.9 Hf–Te (2.94 Å) bonds per nm², besides 2.9 Ba–Te (4.08 Å) contacts, for the two new faces together.", "The slab is bare and stoichiometric. A learned potential (PET-OMat) chose its cut and starting positions, from which r²SCAN+rVV10 relaxed it, with its middle held.", "The values leave out spin–orbit coupling.", "The remaining notes are on the crystal's structure and ground state.", "The ground state's band edges weren't searched for again with spin–orbit coupling, so its gap with that may be too wide. The ground state's two gaps alone don't show whether spin–orbit coupling has inverted the bands."], "caution": "Some of these results are doubtful; see the notes after them.", "values": {"surface_energy_J_per_m2": null, "ionisation_energy_eV": null, "electron_affinity_eV": null}, "structure": {"cell": {"a": 9.7, "b": 4.279, "c": 16.023}, "sites": [["Ba", "4c", 0.0666, 0.25, 0.1743], ["Hf", "4c", 0.3377, 0.25, 0.9425], ["Te", "4c", 0.2129, 0.25, 0.7855], ["Te", "4c", 0.3356, 0.25, 0.5053], ["Te", "4c", 0.4726, 0.25, 0.1069]], "relaxed_in": "r²SCAN+rVV10", "starting_structure": "a calculated one from the Alexandria database", "slab": {"atoms": 40, "thickness_A": 19.4, "surface_cell": {"a": 4.28, "b": 16.02, "gamma": 90.0}}}, "ground_state": {"method": "r²SCAN+rVV10", "program": "dft", "energy_above_hull_meV_per_atom": 0, "magnetic_order": "none"}, "notes_on_the_results": {"notes": ["More than 3.5 Å below the face, neighbouring atoms move 0.5 Å against each other as the slab relaxes, so it may no longer be a piece of this crystal. So its figures are unreliable, and none is given as a value.", "The remaining notes are on the crystal's structure and ground state.", "In r²SCAN+rVV10, a gap as narrow as this crystal's is often half the real one, or less."], "on_the_method": {"known_error": "None applies, since it gives no value."}}, "run_times": {"this_property": ["The learned potential PET-OMat, first guess at the structure, which DFT may not use (20 atoms): 10 s on 4 vCPUs (AMD EPYC).", "The learned potential PET-OMat, screening and relaxations of candidate slabs, 3 runs (at most 128 atoms): from 26 s (1 face) to 7.5 min (14 faces) on 16 vCPUs (AMD EPYC), summing to 9.1 min.", "r²SCAN+rVV10 relaxation in a fixed cell, 5 runs (cell with vacuum): from 43 s (20 atoms, 18 k-points, 5 steps) to 3.4 min (60 atoms, 12 k-points, 6 steps) on 16 vCPUs (Intel Xeon), summing to 7.6 min.", "r²SCAN+rVV10 single point, 9 runs: from 15 s (40 atoms, 4 k-points, cell with vacuum) to 1.7 min (60 atoms, 14 k-points, cell with vacuum) on 16 vCPUs (Intel Xeon), summing to 6.5 min.", "r²SCAN+rVV10 single point (20 atoms, 8 k-points, cell with vacuum): 30 s on 4 vCPUs (Intel Xeon).", "r²SCAN+rVV10 single point with band energies, 2 runs (cell with vacuum): 2.4 min (40 atoms, 21 k-points, bands at 21 k-points) and 3.1 min (60 atoms, 14 k-points, bands at 15 k-points) on 16 vCPUs (Intel Xeon).", "r²SCAN+rVV10 single point with band energies, 2 runs (20 atoms, bands at 1 k-point): 33 s (30 k-points) and 40 s (32 k-points) on 4 vCPUs (Intel Xeon).", "HSE06 single point with band energies, 3 runs (20 atoms, 24 k-points): from 63 s (bands at 3 k-points) to 66 s (bands at 4 k-points) on 32 vCPUs, summing to 3.2 min.", "HSE06 single point, 2 runs (cell with vacuum): 91 s (20 atoms, 8 k-points) and 3.6 min (40 atoms, 4 k-points) on 16 vCPUs (Intel Xeon).", "Together these used 11 vCPU-hours.", "These runs were for 3 cuts of its faces together."]}}